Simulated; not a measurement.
{"formula": "LuNbO4", "space_group": "I4_1/a", "property": "point defect", "of": {"defect": "Lu on Nb's site"}, "method": {"name": "HSE06 supercell at one k-point, with the atoms held where r²SCAN left them after a search in PBEsol, and corrected for its size", "program": "VASP 6.6.1, with our DFT code for the band gap and the permittivities, and pydefect 0.10.1 for the correction"}, "notes": ["Charges from +2 to −2 were calculated, in a supercell of 60 atoms whose images lie 9.8 Å apart. There, at one mean-value k-point, away from Γ, VASP relaxed 15 defect structures with PBEsol, and then, with r²SCAN, the best at each charge that the defect held. A relaxation stops, often at its first step in the second functional, once it is predicted to gain under 4 meV more in the first or 8 meV in the second, and that gain is counted. One that runs out of steps may have up to 50 meV left. The size correction (after Kumagai and Oba) uses a static permittivity of 15 to 23 by axis.", "This Lu has no valence electron left to give once the defect's charge is −2, so at 0 the further holes are on the host's atoms. Only the nearest neighbours are listed, so longer bonds may be left out.", "In such a compound of Nb, HSE06's gap may be too wide as well as too narrow, and the levels' depths err with it.", "The remaining notes are on the crystal's structure and ground state.", "In a wide-gap oxide of Ti, V, Nb, Ta, Mo or W, the gap in r²SCAN is typically 0 to 15% below the measured edge of absorption, by our tests."], "caution": "Some of these results are doubtful; see the notes after them.", "structure": {"origin_choice": 2, "cell": {"a": 5.134, "c": 10.816}, "sites": [["Lu", "4a", 0, 0.25, 0.125], ["Nb", "4b", 0, 0.25, 0.625], ["O", "16f", 0.1828, 0.0024, 0.2845]], "relaxed_in": "r²SCAN", "starting_structure": "a guess, made by putting other elements into another crystal's structure, and relaxing or resizing it with learned potentials"}, "values": {"host_band_gap_eV": 5.35, "stable_charges": [1, 0, -2], "transition_levels": [{"charges": "+1/0", "above_valence_band_eV": 0.99, "below_conduction_band_eV": 4.36}, {"charges": "0/-2", "above_valence_band_eV": 1.21, "below_conduction_band_eV": 4.14}]}, "ground_state": {"method": "r²SCAN", "program": "our DFT code", "energy_above_hull_meV_per_atom": 0, "magnetic_order": "none"}, "notes_on_the_results": {"notes": ["VASP then ran HSE06 on four of the defect's structures and on the perfect cell, with the atoms held. Those are the states that were stable in r²SCAN or might become so, and the hybrid hasn't tested any other charge. The valence-band top is the perfect cell's highest level, moved by r²SCAN's step from its k-point to the true top, and the gap of 5.4 eV is HSE06's by our DFT code.", "As the Fermi level rises through the gap, the defect's charge goes from +1 to 0, then −2. (+1/0) lies 0.99 eV above the valence-band top and 4.36 eV below the conduction-band bottom. (0/−2) lies 1.21 eV above the valence-band top and 4.14 eV below the conduction-band bottom. It takes more than one electron at once (negative U), and there the charge −1 lies 0.15 eV higher.", "Counting from the valence-band top, the study from r²SCAN's energies, in the same gap, has (+1/−1) at 1.05 eV; (−1/−2) at 1.19 eV.", "At a charge of −2, it has 4 O at 2.11 Å, where Nb had 4 O at 1.88 Å. At a charge of 0, it has 6 O at 2.07 to 2.45 Å, where Nb had 4 O at 1.88 Å, and lies 0.3 Å off the site, and one O atom has moved 1.1 Å off its site, and two O have formed a bond of 1.50 Å. At a charge of +1, with one unpaired electron and 82% of the atoms' spin on two O, it has 6 O at 2.10 to 2.43 Å, where Nb had 4 O at 1.88 Å, and lies 0.3 Å off the site, and one O atom has moved 1.1 Å off its site, and two O have formed a bond of 1.49 Å.", "At a charge of 0, HSE06 leaves a force of 1.3 eV/Å, net of any in the perfect cell, on an atom, so that state might gain up to some tenths of an eV by relaxing.", "Another form of this crystal is 2 meV per atom lower, so this one may be unstable to a distortion that this supercell can't hold."], "on_the_method": {"known_error": "This sort of defect wasn't checked systematically, but donors' levels deeper than 0.1 eV were 0.3 eV from measured ones on average, and anion vacancies' 0.5 eV."}}, "run_times": {"this_property": ["Our DFT code, r²SCAN single point (12 atoms, 75 k-points): 7 s on 4 vCPUs (AMD EPYC).", "Our DFT code, HSE06 single point with band energies (12 atoms, 32 k-points, bands at 2 k-points): 26 s on 16 vCPUs (AMD EPYC).", "Our DFT code, r²SCAN single point with band energies (12 atoms, 128 k-points, bands at 4 k-points): 8 s on 4 vCPUs (AMD EPYC).", "Our DFT code, r²SCAN DFPT Γ-point phonons, permittivity and Born charges with their ground state (12 atoms, 75 k-points, further k-points of its own for the field's response): 24 s on 16 vCPUs (AMD EPYC).", "pydefect, finite-size charge corrections, 19 runs: 2 to 4 s each on 4 vCPUs (AMD EPYC), summing to 55 s.", "Its runs, timed or not, include those on the perfect crystal, and the semilocal search for the defect's structures."]}}